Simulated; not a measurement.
{"formula": "Sc2ZrRu", "space_group": "Imm2", "property": "electric field gradients and quadrupole couplings", "method": {"name": "r²SCAN", "program": "dft", "known_error": "In our tests on 74 crystals, 83 quadrupole couplings of various elements lay typically 10% from the measured ones, and within 25% four times in five, though small ones can be far off."}, "notes": ["The gradients are for atoms at rest. Vzz is the tensor's principal value of largest size. A coupling is the size of eQVzz/h, for the isotope's tabulated quadrupole moment Q (Stone, IAEA, INDC(NDS)-0833, 2021). A site's number counts its element's sites in the structure's order."], "caution": "Some of these results are doubtful; see the notes after them.", "values": {"sites": {"Sc1": {"Vzz_1e21_V_per_m2": 2.44, "asymmetry": 0.17, "Vzz_axis": "along b", "isotope": "45Sc", "quadrupole_coupling_size_MHz": 13.0, "highest_NQR_line_MHz": 2.78}, "Sc2": {"Vzz_1e21_V_per_m2": -2.82, "asymmetry": 0.04, "Vzz_axis": "along b", "isotope": "45Sc", "quadrupole_coupling_size_MHz": 15.0, "highest_NQR_line_MHz": 3.22}, "Zr": {"Vzz_1e21_V_per_m2": 7.98, "asymmetry": 0.11, "isotope": "91Zr", "quadrupole_coupling_size_MHz": 34.0, "highest_NQR_line_MHz": 10.2}, "Ru": {"Vzz_1e21_V_per_m2": -11.5, "asymmetry": 0.72, "isotope": "101Ru", "quadrupole_coupling_size_MHz": 128, "highest_NQR_line_MHz": 35.4}}}, "structure": {"cell": {"a": 3.354, "b": 4.923, "c": 9.862}, "sites": [["Sc", "2a", 0, 0, 0], ["Sc", "2b", 0, 0.5, 0.2057], ["Zr", "2a", 0, 0, 0.4132], ["Ru", "2b", 0, 0.5, 0.7103]], "relaxed_in": "r²SCAN", "starting_structure": "a calculated one from the Alexandria database"}, "ground_state": {"method": "r²SCAN", "program": "dft", "energy_above_hull_meV_per_atom": 19, "magnetic_order": "none"}, "notes_on_the_results": {"notes": ["At Zr and Ru, a coarser mesh of k-points may change the gradient by up to a quarter, or by 0.04 × 10²¹ V/m² where it is small."]}, "run_times": {"this_property": ["r²SCAN single point with electric field gradients, 2 runs (4 atoms): 16 s (5,184 k-points) and 31 s (12,288 k-points) on 16 vCPUs (AMD EPYC)."]}}